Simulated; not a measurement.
{"case": "O as an interstitial at the interface of Al(001) on Ge(001)", "method": "The results below are calculated by density functional theory, and not measured. Each follows the name of its functional. The learned potential PET-MAD relaxed 153 starting structures. From its lowest, the roomiest holes, forms found in other regions and displacements of the best, r²SCAN in our DFT code (PAW, 500 eV, Gaussian smearing of 0.1 eV) relaxed 27 to 0.02 eV/Å on a shifted 3×3 k-mesh, and gave the listed sites' values on 5×5. The slab has a dipole correction. Its two ends are held, at the distance that PET-MAD's relaxation or else the clean cell gave, unless r²SCAN's stress across it was over 0.3 GPa and so reset that. HSE06, also in our DFT code, ran on the whole cell at r²SCAN's structures. Its value is its difference from r²SCAN on 3×3, added to r²SCAN's. Taking that on 2×2 instead moves the energies and shifts that are given by up to 0.02 eV. For 3 of HSE06's sites our DFT code warned that a state with a gap or unpaired electrons might lie lower, which wasn't pursued. Band edges are the bulk crystal's in the same functional, placed in the cell by the potential at its atoms. For the lower density, only each region's lowest site, and any undistorted rival of a distorted one, were relaxed again by r²SCAN in a wider cell, with spin where they had it and values on 3×3. The meshes leave a change of under about 0.03 eV between the densities unresolved. A site has spin only where a moment is given. Nothing has spin–orbit coupling.", "check_against_measurements": "This method failed its check against measurements: r²SCAN missed 14 segregation and partition energies at silicides and germanides by 0.46 eV (root mean square), against 0.28 eV for guessing zero, though nearly all of those rest on one study each and about half weren't at equilibrium. Its shifts at the lowest site missed 22 measured changes in the effective barrier, mostly at unknown densities of dopant, by 0.26 eV, against 0.29 eV for guessing no change, and had the right sign for only 11 of the 15 that were 0.1 eV or more. No measurement tested the segregation energy from the semiconductor's interior, which site is lowest, the barriers themselves, or any value in HSE06 or at the lower density.", "numerical_checks": "In 24 cases at contacts, r²SCAN single points in VASP came within 0.08 eV of our DFT code's for one segregation energy each and any shift, and a finer k-mesh moved those by up to 0.04 eV. A longer search found no lower site for that energy but for a form of Se in Si that only a dense sheet can take. A slab thinner by a fifth moved four dopants' energies at one contact by up to 0.07 eV from the semiconductor's interior and 0.13 eV from the metal's.", "limits": "This is one ordered interface at 0 K, with one dopant atom in each cell. It has no steps, dislocations, vacancies, clusters or second phases, which can dominate a real sample, and nothing tests whether so much of the dopant would dissolve.", "interface": "Calculated figures here are r²SCAN's, unless another method is named. Al (fcc, space group Fm-3m, with a = 3.99 Å before straining) is laid with its (001) face on Ge(001), and its [1 0 0] direction along the semiconductor's [1 1 0]. The semiconductor has r²SCAN's own lattice, and the contact is strained to fit it, by +0.5% both along that direction and across it. This orientation was picked because it fits a small cell, and needn't be the one in which a real film grows. The Ge ends in a plane of 4 Ge. The next plane has 8 Al, and the one over it 8 Al. The bonds from the semiconductor to the contact, up to 1.2 times the sum of the covalent radii, are 16 Ge–Al of 2.63 to 2.77 Å. The slab has 28 Å of the semiconductor under 16 Å of the contact. The contact's far face is held on the strained crystal's sites, and is bare. Hydrogen closes every bond of the semiconductor's far face. The learned potential PET-MAD searched over where the contact begins and how the two lie, with single atoms of Al added or removed, and r²SCAN relaxed 9 of its lowest structures. The lowest of those was taken. Short anneals with that potential then found no lower arrangement of the same atoms. The search may have missed a lower structure, and kept only abrupt ones, so any mixing or further reaction of the two crystals is left out. The structure wasn't compared with a measured one.", "definitions": "The segregation energy is that of the cell with O on the lowest site found at the interface, less that with it on the lowest found in one side's interior, both as an interstitial. It is negative where the dopant prefers the interface, which reaches from about 3.2 Å under the boundary to 3.9 Å over it. The boundary is the height at which Ge, below, meets Al. The energies in sites count from that lowest site at the interface. Every cell is neutral and has one dopant, so in an interior too the dopants form a sheet. Its carriers can pass to the other side, 1 to 2 nm away, so that reference isn't a bulk crystal's at a set Fermi level. The shift is the doped cell's barrier for electrons less the clean cell's, from the electrostatic potential at the deep atoms of each side, so that it includes any band bending in the first 1 to 2 nm. The barrier for holes changes by as much the other way. A barrier lies between the Fermi level and a band edge of bulk Ge, and is negative where the Fermi level is in that band. O was also tried in place of Al or Ge, with DFT only where the potential put that near the lowest. Sites that replace different atoms are compared at the chemical potentials that the crystals Ge and Al set.", "dopant_density_in_1e14_per_cm2": 1.55, "segregation_energy_eV": {"from the interior of Ge": {"r2SCAN": -2.37, "HSE06": -2.4}, "from the interior of Al": {"r2SCAN": -0.07, "HSE06": -0.03}}, "electron_barrier_shift_eV": {"r2SCAN": 0.03, "HSE06": 0.02}, "lowest_site_at_the_interface": {"relaxed_in": "r2SCAN", "place": "the interface", "sort": "as an interstitial", "height_over_the_boundary_A": 1.8, "neighbours": "4 Al at 1.86 to 1.91 Å"}, "partition_energy_eV": {"inside Al less inside Ge": {"r2SCAN": -2.3, "HSE06": -2.38}}, "barriers_eV": {"r2SCAN": {"clean": {"for electrons": 0.16, "for holes": 0.19}, "doped": {"for electrons": 0.19, "for holes": 0.16}}, "HSE06": {"clean": {"for electrons": 0.41, "for holes": 0.34}, "doped": {"for electrons": 0.43, "for holes": 0.32}}}, "at_a_lower_density_in_r2SCAN": {"dopant_density_in_1e14_per_cm2": 0.78, "segregation_energy_eV": {"from the interior of Ge": null, "from the interior of Al": null}, "electron_barrier_shift_eV": null, "neighbours_at_the_interface": "4 Al at 1.87 to 1.91 Å"}, "over_all_sorts_of_site_in_r2SCAN": {"lowest_sort": {"at the interface": "in place of Al", "inside Ge": "as an interstitial", "inside Al": "as an interstitial"}, "segregation_energy_eV": {"from the interior of Ge": -2.47, "from the interior of Al": -0.17}, "electron_barrier_shift_eV": 0.03}, "sites": [{"relaxed_in": "r2SCAN", "place": "the interior of Ge", "sort": "as an interstitial", "height_over_the_boundary_A": -16.6, "neighbours": "2 Ge at 1.77 to 1.78 Å", "counts_as_the_interface": false, "energy_eV": {"r2SCAN": 2.37}}, {"relaxed_in": "r2SCAN", "place": "the interior of Ge", "sort": "as an interstitial", "height_over_the_boundary_A": -15.3, "neighbours": "2 Ge at 1.77 to 1.78 Å", "counts_as_the_interface": false, "energy_eV": {"r2SCAN": 2.37, "HSE06": 2.4}}, {"relaxed_in": "r2SCAN", "place": "the interface", "sort": "as an interstitial", "height_over_the_boundary_A": 0.5, "neighbours": "3 Al at 1.80 to 1.85 Å", "largest_move_of_another_atom_A": 0.7, "counts_as_the_interface": true, "energy_eV": {"r2SCAN": 0.47}, "electron_barrier_shift_eV": {"r2SCAN": 0.02}}, {"relaxed_in": "r2SCAN", "place": "the interface", "sort": "as an interstitial", "height_over_the_boundary_A": 1.0, "neighbours": "4 Al at 1.87 to 1.97 Å", "counts_as_the_interface": true, "energy_eV": {"r2SCAN": 0.34}, "electron_barrier_shift_eV": {"r2SCAN": 0.0}}, {"relaxed_in": "r2SCAN", "place": "the interface", "sort": "as an interstitial", "height_over_the_boundary_A": 1.1, "neighbours": "4 Al at 1.89 to 1.96 Å", "counts_as_the_interface": true, "energy_eV": {"r2SCAN": 0.38}, "electron_barrier_shift_eV": {"r2SCAN": 0.0}}, {"relaxed_in": "r2SCAN", "place": "the interface", "sort": "in place of Al", "height_over_the_boundary_A": 1.8, "neighbours": "3 Al at 1.80 to 1.83 Å", "replaces_atom": 88, "moved_off_that_site_A": 1.7, "counts_as_the_interface": true, "energy_eV": {"r2SCAN": -0.1, "HSE06": -0.07}, "electron_barrier_shift_eV": {"r2SCAN": 0.03, "HSE06": 0.03}}, {"relaxed_in": "r2SCAN", "place": "the interface", "sort": "as an interstitial", "height_over_the_boundary_A": 1.8, "neighbours": "4 Al at 1.86 to 1.91 Å", "counts_as_the_interface": true, "energy_eV": {"r2SCAN": 0.0, "HSE06": 0.0}, "electron_barrier_shift_eV": {"r2SCAN": 0.03, "HSE06": 0.02}}, {"relaxed_in": "r2SCAN", "place": "the interior of Al", "sort": "as an interstitial", "height_over_the_boundary_A": 5.9, "neighbours": "4 Al at 1.86 to 1.87 Å", "counts_as_the_interface": false, "energy_eV": {"r2SCAN": 0.07, "HSE06": 0.03}}, {"relaxed_in": "r2SCAN", "place": "the interior of Al", "sort": "as an interstitial", "height_over_the_boundary_A": 7.9, "neighbours": "4 Al at 1.86 to 1.87 Å", "counts_as_the_interface": false, "energy_eV": {"r2SCAN": 0.09}}], "change_in_an_electrons_potential_energy": {"about": "In r²SCAN, with the dopant on that lowest site: the median over the other atoms in slices of 4 Å, against the deep atoms of Ge.", "height_over_the_boundary_A": [-29, -26, -22, -18, -13, -10, -6, -2, 2, 6, 10, 14, 17], "eV": [0.0, 0.0, 0.0, 0.0, 0.0, 0.0, 0.0, -0.01, -0.01, -0.02, -0.03, -0.03, -0.03]}, "why_null": ["For the lower density's energy from Ge, the lower density's energy from Al and the lower density's shift: the wider cell rearranged away from the dopant."], "structures": {"about": "Cartesian positions in Å, both relaxed in r²SCAN. The doped one has the lowest site at the interface, and began from PET-MAD's relaxed structure. Atoms count from 1.", "cell": [[8.0261, 0.0, 0.0], [0.0, 8.0261, 0.0], [0.0, 0.0, 60.7106]], "boundary_z": 37.21, "held_atoms": [1, 2, 8, 9, 15, 16, 22, 23, 29, 30, 31, 32, 33, 34, 35, 36, 128, 129, 133, 134, 138, 139, 143, 144, 148, 149, 153, 154, 158, 159, 163, 164], "clean": ["Ge 4.321 4.016 8.206", "Ge 3.968 6.022 9.535", "Ge 5.979 2.009 10.953", "Ge 6.029 4.016 12.371", "Ge 0.010 0.002 13.792", "Ge 0.005 2.009 15.214", "Ge 2.012 6.021 16.637", "Ge 4.321 0.003 8.206", "Ge 3.968 2.009 9.535", "Ge 5.979 6.022 10.953", "Ge 6.029 0.002 12.371", "Ge 0.010 4.015 13.792", "Ge 0.005 6.022 15.214", "Ge 2.012 2.008 16.637", "Ge 0.307 4.016 8.206", "Ge 7.981 6.022 9.535", "Ge 1.966 2.009 10.952", "Ge 2.016 4.015 12.371", "Ge 4.023 0.002 13.792", "Ge 4.018 2.009 15.214", "Ge 6.025 6.021 16.637", "Ge 0.308 0.003 8.206", "Ge 7.981 2.009 9.535", "Ge 1.966 6.022 10.952", "Ge 2.016 0.002 12.371", "Ge 4.023 4.015 13.792", "Ge 4.018 6.022 15.214", "Ge 6.025 2.008 16.637", "H 5.827 4.016 7.945", "H 3.671 4.016 6.823", "H 5.828 0.003 7.946", "H 3.671 0.003 6.823", "H 1.815 4.016 7.948", "H 7.686 4.016 6.822", "H 7.685 0.004 6.822", "H 1.815 0.003 7.946", "Ge 2.012 0.002 18.060", "Ge 4.019 4.015 19.483", "Ge 4.019 6.021 20.907", "Ge 6.026 2.008 22.330", "Ge 6.027 4.014 23.754", "Ge 0.007 0.001 25.177", "Ge 0.008 2.007 26.601", "Ge 2.014 6.020 28.024", "Ge 2.015 0.000 29.448", "Ge 4.022 4.013 30.872", "Ge 2.012 4.015 18.060", "Ge 4.019 0.001 19.483", "Ge 4.019 2.008 20.907", "Ge 6.026 6.021 22.330", "Ge 6.027 0.001 23.754", "Ge 0.007 4.014 25.177", "Ge 0.008 6.020 26.601", "Ge 2.014 2.007 28.024", "Ge 2.015 4.013 29.448", "Ge 4.021 0.000 30.872", "Ge 6.025 0.002 18.060", "Ge 0.006 4.014 19.483", "Ge 0.006 6.021 20.907", "Ge 2.013 2.008 22.330", "Ge 2.014 4.014 23.754", "Ge 4.020 0.001 25.177", "Ge 4.021 2.007 26.601", "Ge 6.027 6.020 28.024", "Ge 6.028 0.000 29.448", "Ge 0.008 4.013 30.872", "Ge 6.025 4.015 18.060", "Ge 0.006 0.001 19.483", "Ge 0.006 2.008 20.907", "Ge 2.013 6.021 22.330", "Ge 2.014 0.001 23.754", "Ge 4.020 4.014 25.177", "Ge 4.021 6.020 26.601", "Ge 6.027 2.007 28.024", "Ge 6.028 4.013 29.447", "Ge 0.009 0.000 30.872", "Ge 4.022 6.020 32.296", "Ge 6.029 2.006 33.722", "Ge 6.030 4.013 35.158", "Ge 0.011 -0.001 36.727", "Al 4.026 6.018 38.415", "Al 6.033 8.024 42.441", "Al 4.027 8.023 44.423", "Al 6.033 6.017 40.455", "Al 4.027 6.017 42.447", "Al 2.021 6.017 44.401", "Al 0.013 4.011 40.532", "Al 2.019 4.011 38.607", "Ge 4.022 2.006 32.296", "Ge 6.029 6.019 33.721", "Ge 6.030 0.000 35.158", "Ge 0.011 4.012 36.727", "Al 4.026 2.005 38.416", "Al 6.033 4.011 42.441", "Al 4.027 4.010 44.423", "Al 6.033 2.004 40.455", "Al 4.027 2.004 42.447", "Al 2.021 2.004 44.401", "Al 0.013 8.024 40.532", "Al 2.019 8.024 38.607", "Ge 0.009 6.019 32.296", "Ge 2.016 2.006 33.721", "Ge 2.017 4.013 35.158", "Ge 4.024 8.025 36.727", "Al 0.013 6.018 38.416", "Al 2.020 8.024 42.441", "Al 0.014 8.023 44.423", "Al 2.020 6.017 40.455", "Al 0.014 6.017 42.447", "Al 6.034 6.017 44.401", "Al 4.026 4.011 40.532", "Al 6.032 4.011 38.607", "Ge 0.009 2.007 32.296", "Ge 2.016 6.019 33.722", "Ge 2.017 0.000 35.158", "Ge 4.024 4.012 36.727", "Al 0.013 2.005 38.415", "Al 2.020 4.011 42.441", "Al 0.014 4.010 44.423", "Al 2.020 2.004 40.455", "Al 0.014 2.004 42.447", "Al 6.034 2.004 44.401", "Al 4.026 8.024 40.532", "Al 6.032 8.024 38.607", "Al 6.034 8.023 46.364", "Al 4.028 8.023 48.312", "Al 2.022 8.022 50.267", "Al 0.016 8.022 52.225", "Al 6.041 8.022 54.211", "Al 4.028 6.016 46.370", "Al 2.022 6.016 48.319", "Al 0.016 6.016 50.270", "Al 6.035 6.015 52.225", "Al 4.035 6.015 54.211", "Al 6.034 4.010 46.364", "Al 4.028 4.010 48.312", "Al 2.022 4.009 50.267", "Al 0.016 4.009 52.225", "Al 6.041 4.009 54.211", "Al 4.028 2.003 46.370", "Al 2.022 2.003 48.319", "Al 0.015 2.003 50.270", "Al 6.035 2.002 52.225", "Al 4.035 2.002 54.211", "Al 2.021 8.023 46.364", "Al 0.015 8.023 48.312", "Al 6.035 8.022 50.267", "Al 4.029 8.022 52.225", "Al 2.028 8.022 54.211", "Al 0.015 6.016 46.370", "Al 6.035 6.016 48.319", "Al 4.029 6.016 50.270", "Al 2.022 6.015 52.225", "Al 0.022 6.015 54.211", "Al 2.021 4.010 46.364", "Al 0.015 4.010 48.312", "Al 6.035 4.009 50.267", "Al 4.029 4.009 52.225", "Al 2.028 4.009 54.211", "Al 0.015 2.003 46.370", "Al 6.035 2.003 48.319", "Al 4.029 2.003 50.270", "Al 2.022 2.002 52.225", "Al 0.022 2.002 54.211"], "doped": ["Ge 4.321 4.016 8.156", "Ge 3.968 6.023 9.486", "Ge 5.980 2.012 10.901", "Ge 6.032 4.020 12.319", "Ge 0.013 0.009 13.739", "Ge 0.010 2.017 15.160", "Ge 2.018 6.032 16.581", "Ge 4.321 0.003 8.157", "Ge 3.968 2.009 9.485", "Ge 5.980 6.026 10.902", "Ge 6.033 0.007 12.319", "Ge 0.013 4.022 13.738", "Ge 0.010 6.030 15.160", "Ge 2.018 2.019 16.581", "Ge 0.307 4.016 8.157", "Ge 7.981 6.022 9.485", "Ge 1.966 2.013 10.901", "Ge 2.019 4.020 12.319", "Ge 4.027 0.009 13.738", "Ge 4.023 2.016 15.160", "Ge 6.031 6.032 16.581", "Ge 0.308 0.003 8.156", "Ge 7.981 2.009 9.485", "Ge 1.966 6.026 10.901", "Ge 2.019 0.007 12.319", "Ge 4.027 4.022 13.738", "Ge 4.023 6.030 15.159", "Ge 6.031 2.019 16.581", "H 5.828 4.016 7.895", "H 3.671 4.016 6.773", "H 5.828 0.003 7.896", "H 3.672 0.003 6.773", "H 1.815 4.016 7.898", "H 7.686 4.016 6.772", "H 7.685 0.004 6.772", "H 1.815 0.003 7.896", "Ge 2.020 0.013 18.003", "Ge 4.027 4.028 19.425", "Ge 4.029 6.035 20.847", "Ge 6.036 2.024 22.269", "Ge 6.038 4.031 23.692", "Ge 0.018 0.020 25.113", "Ge 0.020 2.027 26.537", "Ge 2.030 6.044 27.954", "Ge 2.033 0.021 29.381", "Ge 4.033 4.038 30.800", "Ge 2.020 4.026 18.003", "Ge 4.027 0.015 19.425", "Ge 4.029 2.022 20.847", "Ge 6.036 6.037 22.269", "Ge 6.038 0.019 23.690", "Ge 0.019 4.033 25.115", "Ge 0.020 6.042 26.536", "Ge 2.028 2.027 27.958", "Ge 2.030 4.038 29.373", "Ge 4.039 0.024 30.807", "Ge 6.033 0.013 18.003", "Ge 0.014 4.028 19.425", "Ge 0.016 6.035 20.847", "Ge 2.022 2.024 22.269", "Ge 2.024 4.031 23.692", "Ge 4.033 0.021 25.112", "Ge 4.035 2.026 26.537", "Ge 6.040 6.044 27.958", "Ge 6.044 0.023 29.383", "Ge 0.027 4.042 30.796", "Ge 6.033 4.026 18.003", "Ge 0.014 0.015 19.425", "Ge 0.016 2.022 20.846", "Ge 2.023 6.037 22.270", "Ge 2.025 0.019 23.692", "Ge 4.032 4.032 25.114", "Ge 4.035 6.042 26.533", "Ge 6.041 2.029 27.960", "Ge 6.042 4.039 29.380", "Ge 0.028 0.021 30.804", "Ge 4.039 6.041 32.228", "Ge 6.054 2.033 33.637", "Ge 6.074 4.027 35.089", "Ge -0.015 0.016 36.658", "Al 3.809 6.021 38.200", "Al 6.004 7.995 42.451", "Al 4.018 8.007 44.430", "Al 6.090 5.935 40.481", "Al 4.017 6.005 42.452", "Al 2.015 6.002 44.413", "Al 0.031 3.969 40.536", "Al 2.013 3.989 38.596", "Ge 4.038 2.035 32.226", "Ge 6.048 6.033 33.649", "Ge 6.024 0.024 35.059", "Ge 0.056 4.040 36.664", "Al 3.982 1.988 38.351", "Al 6.027 3.970 42.467", "Al 4.024 3.995 44.429", "Al 6.011 1.981 40.457", "Al 4.009 2.004 42.476", "Al 2.008 1.986 44.405", "Al -0.018 8.014 40.505", "Al 1.954 8.052 38.575", "Ge 0.031 6.041 32.229", "Ge 2.026 2.054 33.646", "Ge 2.061 4.047 35.103", "Ge 3.986 8.032 36.600", "Al 0.008 6.024 38.368", "Al 1.994 8.012 42.464", "Al 0.001 8.007 44.422", "Al 1.987 6.012 40.446", "Al 0.010 6.000 42.467", "Al 6.023 5.997 44.420", "Al 4.025 3.989 40.519", "Al 6.043 3.950 38.582", "Ge 0.029 2.037 32.213", "Ge 2.037 6.050 33.659", "Ge 2.001 0.051 35.072", "Ge 4.087 3.970 36.665", "Al 0.041 2.042 38.365", "Al 2.012 3.993 42.470", "Al 0.007 3.989 44.425", "Al 2.010 1.994 40.465", "Al -0.002 1.983 42.463", "Al 6.025 1.981 44.409", "Al 3.960 8.051 40.528", "Al 6.068 8.160 38.472", "Al 6.028 8.013 46.366", "Al 4.023 8.018 48.327", "Al 2.019 8.018 50.272", "Al 0.016 8.022 52.225", "Al 6.041 8.022 54.211", "Al 4.019 6.007 46.378", "Al 2.016 6.008 48.325", "Al 0.011 6.013 50.273", "Al 6.036 6.015 52.225", "Al 4.035 6.015 54.211", "Al 6.026 3.996 46.366", "Al 4.025 4.000 48.322", "Al 2.017 4.007 50.271", "Al 0.016 4.009 52.225", "Al 6.041 4.009 54.211", "Al 4.020 1.990 46.368", "Al 2.013 1.995 48.327", "Al 0.014 1.998 50.270", "Al 6.036 2.002 52.225", "Al 4.035 2.002 54.211", "Al 2.014 8.014 46.368", "Al 0.010 8.015 48.322", "Al 6.034 8.014 50.267", "Al 4.029 8.022 52.225", "Al 2.028 8.022 54.211", "Al 0.002 6.005 46.370", "Al 6.028 6.008 48.326", "Al 4.026 6.009 50.269", "Al 2.022 6.015 52.225", "Al 0.022 6.015 54.211", "Al 2.015 3.996 46.372", "Al 0.009 4.002 48.322", "Al 6.034 4.007 50.270", "Al 4.029 4.009 52.225", "Al 2.028 4.009 54.211", "Al 0.010 1.994 46.373", "Al 6.031 1.996 48.320", "Al 4.025 1.998 50.273", "Al 2.022 2.002 52.225", "Al 0.022 2.002 54.211", "O 4.969 6.938 39.351"]}, "run_times": ["r²SCAN relaxation in our DFT code, 32 runs (164 to 165 atoms): 167 to 1,031 s each on 16 vCPUs (AMD EPYC).", "search of the dopant's sites with the learned potential PET-MAD (164 atoms): 561 s on 16 vCPUs (AMD EPYC).", "r²SCAN single point in our DFT code, 24 runs (1 to 165 atoms): 5 to 523 s each on 16 vCPUs (AMD EPYC).", "HSE06 single point in our DFT code, 5 runs (164 to 165 atoms): 209 to 407 s each on 60 vCPUs (AMD EPYC, Intel Xeon).", "HSE06 single point in our DFT code, 5 runs (164 to 165 atoms): 134 to 157 s each on 32 vCPUs (AMD EPYC).", "HSE06 single point in our DFT code (1 atoms): 12 s on 16 vCPUs (AMD EPYC).", "r²SCAN relaxation in our DFT code, 8 runs (328 to 329 atoms): 268 to 613 s each on 32 vCPUs (AMD EPYC).", "r²SCAN single point in our DFT code, 4 runs (328 to 329 atoms): 477 to 567 s each on 32 vCPUs (AMD EPYC).", "r²SCAN band edges of a bulk crystal in our DFT code, 2 runs (2 atoms): 6 to 7 s each on 16 vCPUs (AMD EPYC).", "HSE06 band edges of a bulk crystal in our DFT code (2 atoms): 9 s on 16 vCPUs (AMD EPYC)."]}